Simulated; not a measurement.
{"formula": "Fe2SiO4", "space_group": "Pnma", "property": "the elastic constants, and the bulk, shear and Young's moduli", "method": {"name": "small strains, starting from the crystal as relaxed in BEEF-vdW", "program": "VASP 6.6.1", "run_in": "BEEF-vdW", "as_run": ["VASP strained the relaxed crystal, in BEEF-vdW."], "in_general": "The cell is strained slightly along each independent direction, its atoms are relaxed, and the elastic constants are read from the stresses, in the ground state's own method and magnetic order. The moduli are Hill's means for a dense polycrystal at 0 K. They say how a perfect crystal gives at first, and nothing of when it yields or breaks. Our DFT code, VASP or ABINIT gives the forces and stresses, and our own scripts fit the constants to them. Outside our DFT code they also relax the atoms, and they correct VASP's stress for its cutoff.", "caveats": ["The ground state's runs didn't search the filling of the open d or f shell, so a state of lower energy, perhaps with a gap, may have been missed."]}, "notes": ["VASP strained the relaxed crystal, in BEEF-vdW."], "structure": {"cell": {"a": 10.623, "b": 6.059, "c": 4.911}, "sites": [["Fe", "4a", 0, 0, 0], ["Fe", "4c", 0.2188, 0.25, 0.4802], ["Si", "4c", 0.4028, 0.25, 0.9299], ["O", "4c", 0.0471, 0.25, 0.7038], ["O", "4c", 0.4046, 0.25, 0.2621], ["O", "8d", 0.165, 0.5339, 0.2858]], "relaxed_in": "BEEF-vdW", "starting_structure": "a measured one from the Crystallography Open Database"}, "values": {"bulk_modulus_in_GPa": null, "shear_modulus_in_GPa": null, "Young's_modulus_in_GPa": null}, "notes_on_the_results": {"notes": ["Stiffness: no result. A strained cell's calculation didn't finish."]}, "run_times": {"this_calculation": ["The learned potential PET-OMat, finite-difference Hessian to precondition DFT's relaxation (28 atoms): 14 s on 4 vCPUs (AMD EPYC).", "VASP, BEEF-vdW relaxation in a fixed cell for the elastic constants, unfinished (28 atoms, 720 k-points, spin-polarised): 10 h on 32 vCPUs (AMD EPYC).", "Together these used 320 vCPU-hours."]}}